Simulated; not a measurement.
{"formula": "C2H4N2O4", "space_group": "P-1", "property": "orbital make-up of the electronic states", "method": {"name": "r²SCAN+rVV10, with Löwdin's projections of the states", "program": "our DFT code", "known_error": "In our tests on 61 crystals, our DFT code and VASP agreed within 0.05 eV on a centre and 1 point on a share nine times in ten, but another choice of orbitals often changes a share by 10 to 60% of itself, and typically moves a centre by 0.1 eV, or by 0.3 for an early metal's d and 0.7 for a metal's p."}, "notes": ["Our DFT code projects the states on free atoms' orbitals, made orthogonal by Löwdin's method, and our own script averages over energy, so counts and shares are approximate.", "A shell's centre is the mean energy of the middle 80% of its filled states, over all its element's atoms, and its marks are the means around their 10% and 90% points. Its count includes its share of the bonds, so a formally empty shell has one too.", "Energies are from the valence-band top, and states are counted down to −12 eV. A shell may have gaps between its marks, so its centre is a mean and needn't be a level. Weight in a distant band can pull a mark far out, and the centre too.", "The shares of the highest filled and the lowest empty state are means over any states that are degenerate with them. Those within 0.3 eV can differ, since a flatter band nearby can outweigh that state.", "The rest of the states lies in shells that aren't named, such as most elements' outer s, or in no orbital, as between the atoms.", "The remaining notes are on the crystal's structure and ground state.", "In a crystal of molecules, the gap in r²SCAN+rVV10 was typically 35 to 45% narrower than by G₀W₀ in our tests."], "caution": "Some of these results are doubtful; see the notes after them.", "values": {"filled_shells": {"C 2p": {"electrons_per_atom": 2.3, "centre_eV": -4.48, "lower_mark_eV": -7.9, "upper_mark_eV": -1.7}, "H 1s": {"electrons_per_atom": 0.7, "centre_eV": -5.19, "lower_mark_eV": -10.3, "upper_mark_eV": -1.3}, "O 2p": {"electrons_per_atom": 4.4, "centre_eV": -2.71, "lower_mark_eV": -7.3, "upper_mark_eV": -0.2}, "N 2p": {"electrons_per_atom": 2.6, "centre_eV": -5.75, "lower_mark_eV": -9.3, "upper_mark_eV": -0.7}}, "shares_within_0.3_eV_of_the_valence_band_top_percent": {"O 2p": 93, "N 2p": 3, "C 2p": 1, "H 1s": 1, "the rest": 1}, "shares_within_0.3_eV_of_the_conduction_band_bottom_percent": {"O 2p": 52, "N 2p": 38, "C 2p": 6, "H 1s": 1, "the rest": 3}, "shares_of_the_highest_filled_state_percent": {"O 2p": 94, "N 2p": 3, "C 2p": 1, "H 1s": 1, "the rest": 1}, "shares_of_the_lowest_empty_state_percent": {"O 2p": 53, "N 2p": 37, "C 2p": 6, "H 1s": 1, "the rest": 3}}, "structure": {"cell": {"a": 7.41, "b": 7.492, "c": 8.301, "alpha": 80.45, "beta": 89.43, "gamma": 79.12}, "sites": [["C", "2i", 0.2171, 0.0618, 0.4154], ["C", "2i", 0.263, 0.1325, 0.1324], ["C", "2i", 0.2316, 0.6496, 0.1512], ["C", "2i", 0.282, 0.4968, 0.4247], ["H", "2i", 0.0951, 0.6134, 0.5882], ["H", "2i", 0.1148, 0.1772, 0.1191], ["H", "2i", 0.1476, 0.7788, 0.0943], ["H", "2i", 0.1971, 0.5361, 0.0992], ["H", "2i", 0.3314, 0.2495, 0.1258], ["H", "2i", 0.3157, 0.0489, 0.0409], ["H", "2i", 0.3768, 0.6545, 0.1391], ["H", "2i", 0.3997, 0.83, 0.5436], ["O", "2i", 0.0906, 0.1904, 0.4147], ["O", "2i", 0.1025, 0.055, 0.7351], ["O", "2i", 0.1699, 0.4306, 0.8382], ["O", "2i", 0.1827, 0.6316, 0.3213], ["O", "2i", 0.3106, 0.0139, 0.2883], ["O", "2i", 0.3111, 0.8095, 0.8097], ["O", "2i", 0.388, 0.2661, 0.7186], ["O", "2i", 0.4125, 0.3854, 0.3933], ["N", "2i", 0.2046, 0.5108, 0.5769], ["N", "2i", 0.2293, 0.9358, 0.709], ["N", "2i", 0.2593, 0.3937, 0.7197], ["N", "2i", 0.2925, 0.9364, 0.5519]], "relaxed_in": "r²SCAN+rVV10", "starting_structure": "a measured one from the Crystallography Open Database"}, "ground_state": {"method": "r²SCAN+rVV10", "program": "our DFT code", "energy_above_hull_meV_per_atom": 475, "magnetic_order": "none"}, "notes_on_the_results": {"notes": ["What a shell has below the lowest energy that is counted, as in the 2s bands of N, O and F, is left out, so its count can be short. That limit may run through a band here, so the marks and centres of H 1s may depend on it.", "The remaining notes are on the crystal's structure and ground state.", "Its volume ends 6% smaller than in the measured structure from which it began. The calculation leaves out thermal and zero-point expansion."]}, "run_times": {"this_property": ["Our DFT code, r²SCAN+rVV10 single point with density of states (48 atoms, 48 k-points, 448-point k-mesh for the density of states): 93 s on 16 vCPUs (AMD EPYC)."]}}